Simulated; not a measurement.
{"subject": "InAs with Y on 1.56% of the In sites (2.8×10²⁰ cm⁻³)", "series": ["Dopants on 1.56% of the In sites of InAs (2.8×10²⁰ cm⁻³)", "Y on In in InAs"], "host": {"name": "InAs", "space_group": "F-43m", "conventional_vectors_ang": {"a": [6.082, 0.0, 0.0], "b": [0.0, 6.082, 0.0], "c": [0.0, 0.0, 6.082]}, "about": "Its lattice was relaxed beforehand in our DFT code, with r²SCAN+rVV10.", "conduction_edge_at": "Γ", "valence_edge_at": "Γ"}, "cell": {"about": "One neutral dopant in a periodic cell with the undoped lattice, so the dopants form an ordered array, all of them substitutional, with no pairs, clusters or compensating defects. It doesn't show whether so much can be dissolved, or how much of it would be active in a real sample. In particular, one neutral dopant can't form a negative DX centre by taking another's electron.", "formula": "In63As64Y", "nearest_dopants_apart_ang": 17.2, "vectors_ang": [[0.0, 12.165, 12.165], [12.165, 0.0, 12.165], [12.165, 12.165, 0.0]]}, "structure": {"method": "r²SCAN in VASP 6.6.1 (our patched build), on a k-mesh of 3×3×3, through Γ, with our own optimiser. PBEsol first relaxed 6 starts with no symmetry in a cell of 64 atoms: the dopant on its site, with its neighbours moved out or in, with a bond broken in either of two ways, and shaken. r²SCAN then relaxed the lowest few there, each with the symmetry that it nearly had, and the best once more with no symmetry and a bond stretched. The lowest, and up to three others that might be lower at this concentration, were then relaxed in this cell. A form with less symmetry is taken only if it's lower by about 0.03 eV. In r²SCAN, a dopant whose valence differs from the replaced atom's began with a moment, and unless one is given lost it, or was lower without it. A hybrid's own relaxation, which wasn't run, might trap a carrier that this leaves free.", "site": "In site, beside 4 As", "point_group": "-43m", "keeps_the_site's_symmetry": true, "dopant's_move_ang": 0.0, "bonds_ang": ["As 2.747", "As 2.747", "As 2.747", "As 2.747"], "the_replaced_atom's_bonds_ang": ["As 2.634", "As 2.634", "As 2.634", "As 2.634"], "atoms_near_the_dopant_ang": ["Y 0.000 0.000 0.000", "As 1.586 -1.586 -1.586", "As -1.586 1.586 -1.586", "As -1.586 -1.586 1.586", "As 1.586 1.586 1.586"]}, "lattice_strain": {"method": "r²SCAN in VASP 6.6.1 (our patched build): the doped cell's stress, less the undoped cell's and corrected for the plane waves' cutoff and the forces left on its atoms, over the host's stiffness. This is the strain that would free the cell, to first order, averaged over the dopant's orientations. It includes the free carriers' own effect. The bands below are at the undoped lattice, and the gap's further change is the undoped host's under this strain, in r²SCAN.", "known_error": "Against measured lattices, for 17 dopants in Si, Ge, diamond, GaAs, GaSb and two oxides, the median error in the strain over the dopants' density was 0.25 Å³, or 9%, with every sign right, which passed our check. In those oxides, Nb's in SrTiO₃ was 1% too large, and Sn's in In₂O₃ 37% too small. It has no layered host.", "mean_linear_strain_percent": 0.1, "linear_strain_over_the_dopants'_density_ang3": 3.61, "gap's_further_change_eV": -0.017}, "bands": {"method": "Each method is a self-consistent run in VASP 6.6.1 (our patched build) on the structure above, with a Gaussian smearing of 0.08 eV and no spin–orbit coupling. Our own script unfolds its orbitals by projecting them on the host's Bloch states. A doped cell's band edge is where most of the weight of the host's edge state has gone, so the dopant's own states may lie in the gap beyond it. Where the dopant splits degenerate states, an edge or valley is the mean of those that fold onto one k-point of the cell. Changes are from the same cell with no dopant, and an edge's own shift is against the mean potential at the cores of the host's atoms beyond the dopant's neighbours. A share on an atom is that of the weight within all the atoms' spheres. Carriers count as free where over half of their orbital (or 35%, if that gives a whole number of them) lies on the host's few states nearest the edge, or nearly all on its nearest dozen, and the edge itself holds some. Two filled orbitals that share one such state evenly count as one. The plane waves reach 330 eV, with the PAW files As_GW, In_d_GW and Y_sv. The array folds host states near the conduction edge onto each other, and the dopant's self-consistent potential mixes them. The scattering potential is the root-mean-square matrix element between those that first become nearly level, about 1.25 eV from the edge and 0.45 Å⁻¹ apart, times the cell's volume. Where a second band is nearly level at the same wavevector, the mean includes the element with it too, which may be zero by symmetry. In the Born approximation the rate of scattering between them goes as its square. It isn't a mobility, and says nothing of scattering between other states. It's left out where the dopant mixes them strongly with further levels. Levels are from the doped cell's valence edge, and their ranges are over the k-points that were run. The dopant's own are the states with over a quarter of their weight on it, within the energies that were looked at.", "known_error": "For 11 isovalent dopants in tetrahedral hosts and In₂O₃, HSE06's change of gap, with the lattice free, always had the measured sign, and a median error of 0.02 eV, or 18% (15 to 34% in the meta-GGAs). It missed our check on the differences between one host's dopants. In our tests on F in ZnO and Al in Si, a cutoff of 620 eV with finer grids moved the meta-GGAs' change of gap, Fermi level and mass by at most 1%. For Al in 54 atoms of Si, a finer k-mesh moved HSE06's by 3%, 1% and under 1%. The array's shape matters. For 147 dopants in two shapes of cell, scaled to one concentration, r²SCAN's change of gap differed by a median of 0.012 eV (28% of it), and for one in ten by over 0.04 eV, or more than its own size. ", "r²SCAN, a meta-GGA": {"k_mesh": "3×3×3, through Γ", "spin": "It was run without spin.", "outcome": "It gives no free carriers.", "gap_change_eV": 0.075, "conduction_edge": {"shift_eV": 0.045, "weight_kept_percent": 97, "on_the_dopant_percent": 0.3}, "valence_edge": {"shift_eV": -0.03, "weight_kept_percent": 98, "on_the_dopant_percent": 1.0}, "gap_between_the_cell's_filled_and_empty_bands_at_the_k_points_run_eV": 0.203, "conduction_band_at_the_level_that_one_electron_for_each_dopant_would_reach": {"slope_over_the_undoped_band's": 0.99, "at_each_pair_of_k_points": [0.98, 0.98, 0.99, 0.98], "with_only_the_seven_nearest_put_down_to_the_array": 0.99, "with_the_array's_own_slowing": 0.98, "weight_kept_percent": 96, "on_the_dopant_percent": 0.6, "mostly_in_its_shell": "d", "on_the_replaced_atom_when_undoped_percent": 1.0}, "scattering_potential_for_electrons_eV_ang3": 120.0, "dopant's_own_levels": [{"shell": "d", "lies": "in the conduction band", "mean_eV": 2.18, "range_eV": [2.02, 2.29], "filled_percent": 0, "on_the_dopant_percent": 37}], "energies_looked_at_eV": [-1.0, 3.0]}, "TASK, a meta-GGA made for band gaps": {"k_mesh": "3×3×3, through Γ", "spin": "It was run without spin.", "outcome": "It gives no free carriers.", "gap_change_eV": 0.077, "conduction_edge": {"shift_eV": 0.047, "weight_kept_percent": 97, "on_the_dopant_percent": 0.2}, "valence_edge": {"shift_eV": -0.03, "weight_kept_percent": 98, "on_the_dopant_percent": 0.8}, "gap_between_the_cell's_filled_and_empty_bands_at_the_k_points_run_eV": 0.732, "conduction_band_at_the_level_that_one_electron_for_each_dopant_would_reach": {"slope_over_the_undoped_band's": 0.99, "at_each_pair_of_k_points": [0.99, 0.99, 0.99, 0.98], "with_only_the_seven_nearest_put_down_to_the_array": 0.99, "with_the_array's_own_slowing": 0.98, "weight_kept_percent": 96, "on_the_dopant_percent": 0.5, "on_the_replaced_atom_when_undoped_percent": 0.9}, "scattering_potential_for_electrons_eV_ang3": 120.0, "dopant's_own_levels": [{"shell": "d", "lies": "in the conduction band", "mean_eV": 2.72, "range_eV": [2.6, 2.88], "filled_percent": 0, "on_the_dopant_percent": 36}], "energies_looked_at_eV": [-1.1, 3.5]}, "LAK, a meta-GGA made for gaps and bonding": {"k_mesh": "3×3×3, through Γ", "spin": "It was run without spin.", "outcome": "It gives no free carriers.", "gap_change_eV": 0.068, "conduction_edge": {"shift_eV": 0.039, "weight_kept_percent": 97, "on_the_dopant_percent": 0.2}, "valence_edge": {"shift_eV": -0.029, "weight_kept_percent": 98, "on_the_dopant_percent": 0.9}, "gap_between_the_cell's_filled_and_empty_bands_at_the_k_points_run_eV": 0.657, "conduction_band_at_the_level_that_one_electron_for_each_dopant_would_reach": {"slope_over_the_undoped_band's": 0.98, "at_each_pair_of_k_points": [0.98, 0.98, 0.99, 0.98], "with_only_the_seven_nearest_put_down_to_the_array": 0.98, "with_the_array's_own_slowing": 0.98, "weight_kept_percent": 96, "on_the_dopant_percent": 0.7, "mostly_in_its_shell": "d", "on_the_replaced_atom_when_undoped_percent": 0.9}, "scattering_potential_for_electrons_eV_ang3": 110.0, "dopant's_own_levels": [{"shell": "d", "lies": "in the conduction band", "mean_eV": 2.43, "range_eV": [2.23, 2.6], "filled_percent": 0, "on_the_dopant_percent": 40}], "energies_looked_at_eV": [-1.2, 3.3]}, "no_result": {"HSE06": "It wasn't run in this cell."}}, "run_times": ["PBEsol relaxation of a doped cell in VASP, 6 runs (64 atoms): 278 to 544 s each on 8 vCPUs (AMD EPYC, Intel Xeon).", "r²SCAN relaxation of a doped cell in VASP (64 atoms): 590 s on 16 vCPUs (AMD EPYC).", "r²SCAN relaxation of a doped cell in VASP, 2 runs (64 to 128 atoms): 2,389 to 2,753 s each on 32 vCPUs (Intel Xeon).", "r²SCAN bands of the doped cell in VASP (128 atoms): 3,409 s on 32 vCPUs (Intel Xeon).", "r²SCAN bands of the undoped cell in VASP (128 atoms): 3,696 s on 32 vCPUs (AMD EPYC).", "TASK bands of the doped cell in VASP (128 atoms): 3,578 s on 32 vCPUs (AMD EPYC).", "TASK bands of the undoped cell in VASP (128 atoms): 4,519 s on 32 vCPUs (AMD EPYC).", "LAK bands of the doped cell in VASP (128 atoms): 4,092 s on 32 vCPUs (AMD EPYC).", "LAK bands of the undoped cell in VASP (128 atoms): 5,405 s on 32 vCPUs (AMD EPYC).", "r²SCAN stress of the doped cell in VASP (128 atoms): 3,320 s on 32 vCPUs (AMD EPYC).", "r²SCAN stress of the undoped cell in VASP (128 atoms): 3,291 s on 32 vCPUs (AMD EPYC)."]}